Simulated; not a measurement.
{"formula": "CdZnSe2", "space_group": "P-4m2", "property": "point defect", "of": {"defect": "Al on Zn's site"}, "method": {"name": "HSE06 supercell at one k-point, with the atoms held where r²SCAN+rVV10 left them after a search in PBEsol, and corrected for its size", "program": "VASP 6.6.1, with our DFT code for the band gap and the permittivities, and pydefect 0.10.1 for the correction", "known_error": "Twenty donors' levels were 0.13 eV from measured ones on average, but the eight deeper than 0.1 eV were 0.3 off and the worst 1.2."}, "notes": ["Charges from +1 to −1 were calculated, in a supercell of 48 atoms whose images lie 11.0 Å apart. There, at one mean-value k-point, away from Γ, VASP relaxed eight defect structures with PBEsol, and then, with r²SCAN+rVV10, the best at each charge that the defect held. A relaxation stops, often at its first step in the second functional, once it is predicted to gain under 4 meV more in the first or 8 meV in the second, and that gain is counted. One that runs out of steps may have up to 50 meV left. The size correction (after Kumagai and Oba) uses a static permittivity of 9.6 to 9.8 by axis.", "Only the nearest neighbours are listed, so longer bonds may be left out.", "A shallow level's depth isn't the hybrid's own, since the model takes its mass and permittivity from the study in r²SCAN.", "The remaining notes are on the crystal's structure and ground state.", "The gap in r²SCAN+rVV10 is typically 20 to 30% too narrow, by our tests."], "caution": "Some of these results are doubtful; see the notes after them.", "structure": {"cell": {"a": 4.125, "c": 5.939}, "sites": [["Cd", "1a", 0, 0, 0], ["Zn", "1c", 0.5, 0.5, 0.5], ["Se", "2g", 0, 0.5, 0.2739]], "relaxed_in": "r²SCAN+rVV10", "starting_structure": "a calculated one from the Materials Project"}, "values": {"host_band_gap_eV": 1.84, "stable_charges": [1, 0], "transition_levels": [{"charges": "+1/0", "above_valence_band_eV": 1.82, "below_conduction_band_eV": 0.02, "kind": "shallow donor"}]}, "ground_state": {"method": "r²SCAN+rVV10", "program": "our DFT code", "energy_above_hull_meV_per_atom": 14, "magnetic_order": "none"}, "notes_on_the_results": {"notes": ["VASP then ran HSE06 on two of the defect's structures and on the perfect cell, with the atoms held. Those are the states that were stable in r²SCAN or might become so, and the hybrid hasn't tested any other charge. The valence-band top is the perfect cell's highest level, moved by r²SCAN's step from its k-point to the true top, and the gap of 1.8 eV is HSE06's by our DFT code.", "As the Fermi level rises through the gap, the defect's charge goes from +1 to 0. (+1/0) is shallow: no deeper state of its electron was found, and a hydrogen-like model with a calculated band mass of 0.12 free-electron masses binds it by roughly 0.018 eV. No negative state was found to be stable in the gap.", "Counting from the valence-band top, the study from r²SCAN+rVV10's energies, in the same gap, has (+1/0) shallow, about 0.018 eV from the conduction-band bottom by a hydrogen-like model.", "At a charge of +1, it has 4 Se at 2.41 Å, where Zn had 4 Se at 2.46 Å.", "In HSE06 some of the charge is in a band at a charge of 0, so that state is left out.", "At a charge of −1 the extra electrons spread widely from each of the search's usual starting structures that settled in PBEsol, whose conduction band lies too low. So three distorted starting structures were relaxed again at a k-point where that band lies 0.67 eV higher. The lowest structure that kept those electrons localised was relaxed in r²SCAN+rVV10 at the usual k-point, and kept them there too.", "These further numbers aren't settled. A state at a charge of 0 isn't counted, since some of the charge is in a band. If it is counted, then by HSE06's own states, at +1 and 0, (+1/0) lies 0.88 eV inside the conduction band. The energy of so spread an electron depends on the cell. At its one k-point, the perfect crystal's lowest empty level lies 1.23 eV above the conduction-band bottom, and the electron gains up to 0.11 eV by exchange with itself.", "The remaining notes are on the crystal's structure and ground state.", "Another structure of this formula, one built by analogy in space group I-42d, lies 10 meV per atom below the crystal."]}, "run_times": {"this_property": ["Our DFT code, r²SCAN single point, 2 runs (4 atoms): 8 s (96 k-points) and 8 s (392 k-points) on 4 vCPUs (AMD EPYC).", "Our DFT code, r²SCAN single point with band energies, 3 runs (4 atoms): from 6 s (96 k-points, bands at 3 k-points) to 13 s (245 k-points, bands at 4 k-points) on 4 vCPUs, summing to 28 s.", "Our DFT code, HSE06 single point (4 atoms, 245 k-points): 20 s on 16 vCPUs (AMD EPYC).", "Our DFT code, r²SCAN DFPT Γ-point phonons, permittivity and Born charges with their ground state (4 atoms, 216 k-points, 1,000-point k-mesh for the density and further k-points of its own for the field's response): 3.3 min on 4 vCPUs (Intel Xeon).", "pydefect, finite-size charge corrections, 9 runs: 2 to 3 s each on 4 vCPUs (AMD EPYC), summing to 21 s.", "Its runs, timed or not, include those on the perfect crystal, and the semilocal search for the defect's structures."]}}